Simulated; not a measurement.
{"formula": "LaY5Rh6", "space_group": "Immm", "property": "relaxed structure and formation energy", "method": {"name": "r²SCAN", "program": "dft", "known_error": "On alloys and other crystals with few anions or none in our tests, it missed measured formation enthalpies by 0.05 eV per atom and volumes by 1.5% on average. Its competing phases and elements may have used any of our builds. Put on one zero, their energies agreed within 0.13 meV per atom in nine of ten, but about one magnetic run in fifty ended in another state."}, "notes": ["A learned potential took the relaxation's first steps, and DFT finished it. No distortion of lower symmetry was looked for, except any that an order of spins or orbitals brings, so the crystal may be unstable against one.", "The hull is built from a list of measured and predicted phases of these elements, in the same method. Most of those were relaxed by a learned potential and then loosely by DFT, which in a few left the potential's cell as it was.", "In our tests the cohesive energies of 22 transition metals missed by 0.4 eV per atom on average, and a compound carries its elements' errors in proportion.", "The states at the Fermi level are averaged over about 0.1 eV.", "A label such as Y1 counts that element's sites, in the structure's order.", "The formation energy is relative to double hcp La, hcp Y (ferromagnetic in r²SCAN, unlike the real metal; the moments lower that metal by about 40 meV per Y atom) and fcc Rh.", "Our list of phases has no other structure of this formula, so none was compared."], "structure": {"cell": {"a": 4.86, "b": 6.918, "c": 14.592}, "sites": [["La", "2a", 0, 0, 0], ["Y", "2d", 0.5, 0, 0.5], ["Y", "4i", 0, 0, 0.3338], ["Y", "4j", 0.5, 0, 0.17], ["Rh", "4h", 0, 0.2436, 0.5], ["Rh", "8l", 0, 0.2529, 0.1686]], "relaxed_in": "r²SCAN", "before_relaxation": {"source": "a calculated one from the Alexandria database", "space_group": "Immm", "cell": {"a": 4.852, "b": 7.07, "c": 14.543}, "sites": [["La", "2a", 0, 0, 0], ["Y", "2d", 0.5, 0, 0.5], ["Y", "4i", 0, 0, 0.3337], ["Y", "4j", 0.5, 0, 0.1701], ["Rh", "4h", 0, 0.2445, 0.5], ["Rh", "8l", 0, 0.2524, 0.1681]]}}, "values": {"formation_energy_eV_per_atom": -0.823, "energy_above_hull_meV_per_atom": 41, "cohesive_energy_eV_per_atom": 5.59, "band_gap_eV": 0.0, "states_at_fermi_level_per_eV_per_atom": 0.51, "unenhanced_sommerfeld_coefficient_mJ_per_K2_per_mol_of_atoms": 1.2, "density_g_per_cm3": 8.13, "volume_Å3_per_atom": 20.44, "magnetic_order": "none", "dimensions_of_bonding": 3, "is_polar": false, "nearest_neighbours_Å": {"Y–Rh": 2.91, "La–Rh": 3.01}, "neighbours": {"La": "8 Rh (4 at 3.01 and 4 at 3.02 Å) and 6 Y (2 at 3.46 and 4 at 3.47 Å)", "Y1": "8 Rh (4 at 2.96 and 4 at 3.00 Å), 4 Y at 3.43 Å and 2 La at 3.46 Å", "Y2": "8 Rh (2 at 2.95, 4 at 2.97 and 2 at 2.98 Å) and 6 Y (2 at 3.41, 2 at 3.43 and 2 at 3.46 Å)", "Y3": "8 Rh (2 at 2.91, 4 at 2.99 and 2 at 3.05 Å), 4 Y (2 at 3.41 and 2 at 3.46 Å) and 2 La at 3.47 Å", "Rh1": "6 Y (2 at 2.95, 2 at 2.96 and 2 at 3.05 Å), 2 La at 3.01 Å and 6 Rh (1 at 3.37, 4 at 3.46 and 1 at 3.55 Å)", "Rh2": "7 Y at 2.91 to 3.00 Å, 1 La at 3.02 Å and 6 Rh at 3.40 to 3.50 Å"}, "lowest_mixture_of_other_formulas": [{"formula": "YRh", "space_group": "Pm-3m", "share_of_atoms": 0.833, "formation_energy_eV_per_atom": -0.874, "structure_is_from": "the Materials Project"}, {"formula": "LaRh", "space_group": "P6_3/mmc", "share_of_atoms": 0.167, "formation_energy_eV_per_atom": -0.812, "structure_is_from": "Alexandria"}], "energy_above_that_mixture_meV_per_atom": 41}, "notes_on_the_results": {"notes": ["No lower state came from starting with parallel or opposed spins. The first, coarse run had moments, which died in the relaxation."]}, "run_times": {"relaxation_and_ground_state": ["The learned potential PET-MAD, first guess at the structure, which DFT may not use (12 atoms): 11 s on 4 vCPUs (Intel Xeon).", "r²SCAN single point, 9 runs (12 atoms): from 11 s (135 k-points, light settings) to 46 s (135 k-points, spin-polarised, light settings) on 4 vCPUs (AMD EPYC), summing to 4.3 min.", "r²SCAN single point, 3 runs: from 8 s (12 atoms, 360 k-points) to 24 s (24 atoms, 72 k-points, spin-polarised, light settings) on 16 vCPUs (AMD EPYC), summing to 44 s.", "r²SCAN relaxation, 2 runs (12 atoms, 160 k-points, spin-polarised, 5 steps): 20 to 28 s each on 16 vCPUs (AMD EPYC).", "r²SCAN single point with band energies (12 atoms, 192 k-points, bands at 175 k-points): 16 s on 16 vCPUs (AMD EPYC).", "Together these used 47 vCPU-minutes."]}}